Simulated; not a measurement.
{"formula": "CaLaRh", "space_group": "R-3m", "property": "one free layer's structure and bands, and the energy to peel it off the crystal", "method": {"name": "r²SCAN+rVV10", "program": "dft", "known_error": "In our tests its exfoliation energies lay within the wide scatter of measurements for three crystals and 35% under the one measurement for a fourth, and of gapless layers only graphene has been compared, whose work function it put 0.3 eV too low."}, "notes": ["The layer's values leave out spin–orbit coupling.", "The layer was relaxed with about 14 Å of vacuum between its images, keeping its symmetry, and wasn't tested for distortions or unstable vibrations. Its cell is converged to about 0.3% by its stress, with any steps made between relaxations in fixed cells.", "The space group and the ground state are the bulk crystal's, as are the sizes of the errors in the later notes, though their warnings about the method hold for the layer too."], "caution": "Some of these results are doubtful; see the notes after them.", "values": {"exfoliation_energy_meV_per_Å2": 43.1, "exfoliation_energy_meV_per_atom": 106, "exfoliation_energy_from_a_better_stacking_meV_per_Å2": 46.4, "layer_band_gap_eV": 0.0, "layer_states_at_fermi_level_per_eV_per_atom": 0.73, "layer_work_function_eV": 2.57, "layer_magnetic_order": "none", "layer_thickness_between_outermost_nuclei_Å": 9.1, "layer_strain_when_freed_percent": 0.6, "layer_spacing_in_the_crystal_Å": 12.73, "shortest_contact_between_layers_Å": 4.15}, "structure": {"free_layer": {"layer_group_in_its_standard_setting": "p-3m1", "cell": {"a": 4.151, "b": 4.151, "gamma": 120.0}, "columns": ["element", "x", "y", "height_Å"], "atoms": [["Ca", 0.0, 0.0, -4.548], ["Ca", 0.0, 0.0, 4.548], ["La", 0.3333, 0.6667, -1.587], ["La", 0.6667, 0.3333, 1.587], ["Rh", 0.6667, 0.3333, -2.94], ["Rh", 0.3333, 0.6667, 2.94]], "relaxed_in": "r²SCAN+rVV10"}, "bulk_crystal": {"cell": {"a": 4.125, "c": 38.2}, "sites": [["Ca", "6c", 0, 0, 0.1222], ["La", "6c", 0, 0, 0.2909], ["Rh", "6c", 0, 0, 0.4109]], "relaxed_in": "r²SCAN+rVV10", "starting_structure": "a calculated one from the Alexandria database"}}, "ground_state": {"method": "r²SCAN+rVV10", "program": "dft", "energy_above_hull_meV_per_atom": 100, "magnetic_order": "none"}, "notes_on_the_results": {"notes": ["Those differ slightly, which adds to the error of any difference between the runs, and can by itself fail a check.", "By an estimate from runs of rigid layers, the crystal would gain 3.3 meV/Å² by sliding its layers to another stacking.", "The shortest contact between the crystal's layers is Ca–Ca, which may be partly a chemical bond, unlike those in the van der Waals crystals of our tests.", "The remaining notes are on the crystal's structure and ground state.", "Another structure of this formula, one built by analogy with a form of LaMgRh, in space group Pnma, lies 22 meV per atom below the crystal."]}, "run_times": {"this_property": ["r²SCAN+rVV10 single point, 5 runs (6 atoms, 1,176 k-points): 19 to 28 s each on 16 vCPUs (AMD EPYC), summing to 1.8 min.", "r²SCAN+rVV10 single point (6 atoms, 196 k-points, cell with vacuum): 13 s on 4 vCPUs (AMD EPYC).", "r²SCAN+rVV10 single point, 3 runs (6 atoms, 196 k-points, cell with vacuum): from 20 s to 76 s (spin-polarised) on 4 vCPUs (AMD EPYC), summing to 2.7 min.", "r²SCAN+rVV10 relaxation in a fixed cell (6 atoms, 196 k-points, cell with vacuum, 5 steps): 39 s on 16 vCPUs (AMD EPYC).", "r²SCAN+rVV10 relaxation in a fixed cell, 2 runs (6 atoms, 196 k-points, cell with vacuum, 5 steps): 10 s each on 16 vCPUs (AMD EPYC).", "r²SCAN+rVV10 single point with band energies (6 atoms, 196 k-points, bands at 100 k-points, cell with vacuum): 13 s on 16 vCPUs (AMD EPYC).", "Together these used 60 vCPU-minutes."]}}